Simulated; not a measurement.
{"formula": "BaSm2CuO5", "space_group": "Pnma", "property": "magnetic order and moments", "units": {"net spin moment": "μB per formula unit", "spin moment of Cu": "μB"}, "notes": ["An atom's calculated moment is the spin within a sphere whose radius is about 0.4 of its shortest bond. That isn't what is measured: in an ionic crystal it leaves out part of the ion's spin, a tenth in one test. So no difference from a measured moment is worked out.", "The measured volume is a single paper's, mostly at room temperature, and other papers' can differ from it by 1 or 2%.", "A ground state's magnetic order is among collinear orders.", "A ground state's net spin moment is of the spins alone.", "A ground state's spin moment of Cu is of the spin within an atomic sphere.", "A hybrid's magnetic order is among a few collinear orders from r²SCAN's search.", "The starting structure is a measured one from the Crystallography Open Database, with 36 atoms in the primitive cell.", "Our PAW files hold the 4f electrons of Sm in the core, as those of a trivalent ion, so its 4f moments and levels are left out unless a method treats that shell by name.", "The ground states with a U are in r²SCAN+U (U = 3 eV on Cu).", "Each ground state has the lowest of a few collinear magnetic orders, which needn't be the real crystal's.", "A method without structure_from relaxed the crystal itself. Its time sums all of its runs on this crystal, with any search of magnetic orders. A method with structure_from starts from that ground state, whose runs its time leaves out, and so does one with relaxed_again_from, which then relaxes the crystal by its own method. Runs on elements and free atoms, which many crystals share, are mostly left out too. Machines differ, so like runs' times can differ severalfold. K-points are counted before symmetry."], "calculated": {"the local density approximation": [{"method": "LDA", "program": "dft", "qualified_as": {"net spin moment": "in its own antiferromagnetic order"}, "values": {"magnetic order": "antiferromagnetic", "net spin moment": 0.0, "spin moment of Cu": 0.51}, "volume_above_measured_percent": -5.1, "vCPU_hours": 10, "longest_run": "LDA relaxation (36 atoms, 105 k-points, spin-polarised, 8 steps): 6.7 min on 16 vCPUs (Intel Xeon)"}], "GGAs": [{"method": "BLYP", "program": "dft", "qualified_as": {"net spin moment": "in its own antiferromagnetic order"}, "values": {"magnetic order": "antiferromagnetic", "net spin moment": 0.0, "spin moment of Cu": 0.53}, "volume_above_measured_percent": 7.3, "vCPU_hours": 7.6, "longest_run": "BLYP single point with band energies (72 atoms, 45 k-points, bands at 48 k-points, spin-polarised): 9.3 min on 16 vCPUs (AMD EPYC)"}, {"method": "PBE", "program": "dft", "qualified_as": {"net spin moment": "in its own antiferromagnetic order"}, "values": {"magnetic order": "antiferromagnetic", "net spin moment": 0.0, "spin moment of Cu": 0.54}, "volume_above_measured_percent": 2.7, "vCPU_hours": 8.4, "longest_run": "PBE single point with band energies (72 atoms, 45 k-points, bands at 48 k-points, spin-polarised): 9.6 min on 16 vCPUs (AMD EPYC)"}, {"method": "PBEsol", "program": "dft", "qualified_as": {"net spin moment": "in its own antiferromagnetic order"}, "values": {"magnetic order": "antiferromagnetic", "net spin moment": 0.0, "spin moment of Cu": 0.53}, "volume_above_measured_percent": -2.0, "vCPU_hours": 9.8, "longest_run": "PBEsol single point with band energies (72 atoms, 48 k-points, bands at 47 k-points, spin-polarised): 11 min on 16 vCPUs (AMD EPYC)"}, {"method": "revPBE", "program": "dft", "qualified_as": {"net spin moment": "in its own antiferromagnetic order"}, "values": {"magnetic order": "antiferromagnetic", "net spin moment": 0.0, "spin moment of Cu": 0.54}, "volume_above_measured_percent": 5.3, "vCPU_hours": 6.5, "longest_run": "revPBE single point with band energies (72 atoms, 45 k-points, bands at 71 k-points, spin-polarised): 5.5 min on 16 vCPUs (AMD EPYC)"}, {"method": "RPBE", "program": "dft", "qualified_as": {"net spin moment": "in its own antiferromagnetic order"}, "values": {"magnetic order": "antiferromagnetic", "net spin moment": 0.0, "spin moment of Cu": 0.54}, "volume_above_measured_percent": 6.4, "vCPU_hours": 7.4, "longest_run": "RPBE single point with band energies (72 atoms, 45 k-points, bands at 48 k-points, spin-polarised): 8.5 min on 16 vCPUs (Intel Xeon)"}], "GGAs with dispersion forces": [{"method": "PBE+D3", "program": "dft", "qualified_as": {"net spin moment": "in its own antiferromagnetic order"}, "values": {"magnetic order": "antiferromagnetic", "net spin moment": 0.0, "spin moment of Cu": 0.54}, "volume_above_measured_percent": 0.1, "vCPU_hours": 7.5, "longest_run": "PBE+D3 single point with band energies (72 atoms, 45 k-points, bands at 48 k-points, spin-polarised): 8.1 min on 16 vCPUs (Intel Xeon)"}, {"method": "revPBE+D3", "program": "dft", "qualified_as": {"net spin moment": "in its own antiferromagnetic order"}, "values": {"magnetic order": "antiferromagnetic", "net spin moment": 0.0, "spin moment of Cu": 0.55}, "volume_above_measured_percent": 0.3, "vCPU_hours": 6.4, "longest_run": "revPBE+D3 single point with band energies (72 atoms, 45 k-points, bands at 72 k-points, spin-polarised): 4.9 min on 16 vCPUs (AMD EPYC)"}], "meta-GGAs": [{"method": "r²SCAN", "program": "dft", "qualified_as": {"net spin moment": "in its own antiferromagnetic order"}, "values": {"magnetic order": "antiferromagnetic", "net spin moment": 0.0, "spin moment of Cu": 0.62}, "volume_above_measured_percent": 0.1, "vCPU_hours": 5.8, "longest_run": "r²SCAN single point with band energies (36 atoms, 105 k-points, bands at 29 k-points, spin-polarised): 5.6 min on 16 vCPUs (Intel Xeon)"}, {"method": "r²SCAN+D3", "program": "dft", "qualified_as": {"net spin moment": "in its own antiferromagnetic order"}, "values": {"magnetic order": "antiferromagnetic", "net spin moment": 0.0, "spin moment of Cu": 0.63}, "volume_above_measured_percent": -1.0, "vCPU_hours": 4.5, "longest_run": "r²SCAN+D3 single point with band energies (36 atoms, 105 k-points, bands at 70 k-points, spin-polarised): 2.8 min on 16 vCPUs (Intel Xeon)"}, {"method": "r²SCAN+D4", "program": "dft", "qualified_as": {"net spin moment": "in its own antiferromagnetic order"}, "values": {"magnetic order": "antiferromagnetic", "net spin moment": 0.0, "spin moment of Cu": 0.62}, "volume_above_measured_percent": -0.6, "vCPU_hours": 3.7, "longest_run": "r²SCAN+D4 single point with band energies (36 atoms, 105 k-points, bands at 71 k-points, spin-polarised): 3.2 min on 16 vCPUs (Intel Xeon)"}, {"method": "r²SCAN+rVV10", "program": "dft", "qualified_as": {"net spin moment": "in its own antiferromagnetic order"}, "values": {"magnetic order": "antiferromagnetic", "net spin moment": 0.0, "spin moment of Cu": 0.63}, "volume_above_measured_percent": -1.2, "vCPU_hours": 4.2, "longest_run": "r²SCAN+rVV10 single point with band energies (36 atoms, 105 k-points, bands at 70 k-points, spin-polarised): 3.2 min on 16 vCPUs (Intel Xeon)"}], "functionals with a Hubbard U": [{"method": "r²SCAN+U", "program": "dft", "qualified_as": {"net spin moment": "in its own antiferromagnetic order"}, "values": {"magnetic order": "antiferromagnetic", "net spin moment": 0.0, "spin moment of Cu": 0.65}, "volume_above_measured_percent": 0.2, "vCPU_hours": 4.4, "longest_run": "r²SCAN+U single point with band energies (36 atoms, 105 k-points, bands at 23 k-points, spin-polarised): 2.1 min on 16 vCPUs (AMD EPYC)"}], "hybrid functionals": [{"method": "B3LYP", "program": "dft", "qualified_as": {"net spin moment": "in its own antiferromagnetic order"}, "values": {"magnetic order": "antiferromagnetic", "net spin moment": 0.0, "spin moment of Cu": 0.67}, "volume_above_measured_percent": 3.9, "vCPU_hours": 56, "longest_run": "B3LYP relaxation (36 atoms, 18 k-points, spin-polarised, 8 steps): 28 min on 32 vCPUs (AMD EPYC)"}, {"method": "HSE06", "program": "dft", "qualified_as": {"net spin moment": "in its own antiferromagnetic order"}, "values": {"magnetic order": "antiferromagnetic", "net spin moment": 0.0, "spin moment of Cu": 0.71}, "volume_above_measured_percent": 0.0, "vCPU_hours": 40, "longest_run": "HSE06 relaxation (36 atoms, 18 k-points, spin-polarised, 6 steps): 21 min on 32 vCPUs (AMD EPYC)"}, {"method": "HSE06+D3", "program": "dft", "qualified_as": {"net spin moment": "in its own antiferromagnetic order"}, "values": {"magnetic order": "antiferromagnetic", "net spin moment": 0.0, "spin moment of Cu": 0.71}, "volume_above_measured_percent": -3.3, "vCPU_hours": 56, "longest_run": "HSE06+D3 relaxation (36 atoms, 18 k-points, spin-polarised, 7 steps): 26 min on 32 vCPUs (AMD EPYC)"}, {"method": "HSEsol", "program": "dft", "qualified_as": {"net spin moment": "in its own antiferromagnetic order"}, "values": {"magnetic order": "antiferromagnetic", "net spin moment": 0.0, "spin moment of Cu": 0.7}, "volume_above_measured_percent": -3.0, "vCPU_hours": 63, "longest_run": "HSEsol relaxation (36 atoms, 18 k-points, spin-polarised, 7 steps): 50 min on 32 vCPUs (Intel Xeon)"}, {"method": "PBE0", "program": "dft", "qualified_as": {"net spin moment": "in its own antiferromagnetic order"}, "values": {"magnetic order": "antiferromagnetic", "net spin moment": 0.0, "spin moment of Cu": 0.71}, "volume_above_measured_percent": 0.0, "vCPU_hours": 53, "longest_run": "PBE0 relaxation (36 atoms, 18 k-points, spin-polarised, 6 steps): 29 min on 32 vCPUs (AMD EPYC)"}, {"method": "r²SCAN0", "program": "dft", "qualified_as": {"net spin moment": "in its own antiferromagnetic order"}, "values": {"magnetic order": "antiferromagnetic", "net spin moment": 0.0, "spin moment of Cu": 0.76}, "volume_above_measured_percent": -1.1, "vCPU_hours": 58, "longest_run": "r²SCAN0 relaxation (36 atoms, 18 k-points, spin-polarised, 6 steps): 36 min on 32 vCPUs (Intel Xeon)"}, {"method": "r²SCANh", "program": "dft", "qualified_as": {"net spin moment": "in its own antiferromagnetic order"}, "values": {"magnetic order": "antiferromagnetic", "net spin moment": 0.0, "spin moment of Cu": 0.68}, "volume_above_measured_percent": -0.4, "vCPU_hours": 46, "longest_run": "r²SCANh relaxation (36 atoms, 18 k-points, spin-polarised, 5 steps): 23 min on 32 vCPUs (Intel Xeon)"}]}}